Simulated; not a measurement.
{"formula": "Nb14WPd", "space_group": "Cmmm", "property": "plasma frequency and Fermi velocity", "method": {"name": "r²SCAN", "program": "The DFT code and BoltzTraP2 26.3.1", "known_error": "In our tests on 28 metals, its plasma frequencies missed the measured ones by 13% in the median and were mostly too high, most of all in the magnets Fe and FeSn, at 1.7 and 2.6 times the measured."}, "notes": ["BoltzTraP2 interpolated the bands from 6360 irreducible k-points. The sums over the Fermi surface are at 300 K, without spin–orbit coupling. The plasma frequency is Drude's, unscreened. All electrons are taken to have one mean free path λ, which isn't calculated. Correlations that make electrons heavier are left out."], "values": {"plasma_frequency_eV": 5.58, "rms_fermi_velocity_1e5_m_per_s": 4.76, "resistivity_times_mean_free_path_1e-16_ohm_m2": 7.98, "lowest_plasma_frequency_eV": 4.98, "highest_plasma_frequency_eV": 6.53, "resistivity_times_mean_free_path_along_best_axis_1e-16_ohm_m2": 5.82, "resistivity_times_mean_free_path_along_worst_axis_1e-16_ohm_m2": 10.2}, "structure": {"cell": {"a": 6.558, "b": 9.406, "c": 9.14}, "sites": [["Nb", "2a", 0, 0, 0], ["Nb", "2b", 0.5, 0, 0], ["Nb", "4e", 0.25, 0.25, 0], ["Nb", "4f", 0.25, 0.25, 0.5], ["Nb", "8n", 0, 0.2492, 0.2532], ["Nb", "8o", 0.2564, 0, 0.2537], ["W", "2c", 0.5, 0, 0.5], ["Pd", "2d", 0, 0, 0.5]], "relaxed_in": "r²SCAN", "starting_structure": "a calculated one from the Alexandria database"}, "ground_state": {"method": "r²SCAN", "program": "dft", "energy_above_hull_meV_per_atom": 21, "magnetic_order": "none"}, "notes_on_the_results": {"notes": ["The plasma frequency is 6.53 eV along a, 5.10 along b and 4.98 along c, with a root mean square of 5.58. On their own k-mesh, these sums have 0.92 states per eV and atom at the Fermi level.", "The resistivity times λ is 5.82 × 10⁻¹⁶ Ω m² along a, 9.47 along b and 10.2 along c, with a harmonic mean of 7.98."]}, "run_times": {"this_property": ["r²SCAN single point with band energies, 21 runs (16 atoms, 180 k-points): from 16 s (bands at 60 k-points) to 66 s (bands at 795 k-points) on 16 vCPUs (AMD EPYC), summing to 16 min.", "BoltzTraP2, band interpolation and Boltzmann transport, 5 runs (16 atoms, 16 bands): from 8 s (339 irreducible k-points) to 48 s (2,316 irreducible k-points) on 4 vCPUs (Intel Xeon), summing to 88 s.", "BoltzTraP2, band interpolation and Boltzmann transport (16 atoms, 16 bands, 6,360 irreducible k-points): 3.6 min on 32 vCPUs (AMD EPYC).", "Together these used 6.2 vCPU-hours."]}}